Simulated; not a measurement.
{"formula": "TiPdZn", "space_group": "P6_3/mmc", "property": "relaxed structure and formation energy", "method": {"name": "r²SCAN", "program": "dft", "known_error": "On alloys and other crystals with few anions or none in our tests, it missed measured formation enthalpies by 0.05 eV per atom and volumes by 1.5% on average. Its competing phases and elements may have used one too. Put on one zero, their energies agreed within 0.13 meV per atom in nine of ten, but about one magnetic run in fifty ended in another state."}, "notes": ["A learned potential took the relaxation's first steps, and DFT finished it. No distortion of lower symmetry was looked for, except any that an order of spins or orbitals brings, so the crystal may be unstable against one.", "The hull is built from a list of measured and predicted phases of these elements, in the same method. Most of those were relaxed by a learned potential and then loosely by DFT, which in a few left the potential's cell as it was.", "In our tests the cohesive energies of 22 transition metals missed by 0.4 eV per atom on average, and a compound carries its elements' errors in proportion.", "The states at the Fermi level are averaged over about 0.1 eV."], "caution": "Some of these results are doubtful; see the notes after them.", "structure": {"cell": {"a": 4.415, "c": 5.241}, "sites": [["Ti", "2a", 0, 0, 0], ["Pd", "2c", "1/3", "2/3", 0.25], ["Zn", "2d", "1/3", "2/3", 0.75]], "relaxed_in": "r²SCAN", "before_relaxation": {"source": "a guess, made by putting other elements into another crystal's structure, and relaxing or resizing it with learned potentials", "space_group": "P6_3/mmc", "cell": {"a": 4.424, "c": 5.234}, "sites": [["Ti", "2a", 0, 0, 0], ["Pd", "2c", "1/3", "2/3", 0.25], ["Zn", "2d", "1/3", "2/3", 0.75]]}}, "values": {"formation_energy_eV_per_atom": -0.524, "energy_above_hull_meV_per_atom": 0, "cohesive_energy_eV_per_atom": 3.94, "band_gap_eV": 0.0, "states_at_fermi_level_per_eV_per_atom": 0.46, "unenhanced_sommerfeld_coefficient_mJ_per_K2_per_mol_of_atoms": 1.09, "density_g_per_cm3": 8.25, "volume_Å3_per_atom": 14.74, "magnetic_order": "antiferromagnetic", "kind_of_order_is_decided_in_this_method": true, "net_moment_μB_per_formula_unit": 0.0, "dimensions_of_bonding": 3, "is_polar": false, "nearest_neighbours_Å": {"Pd–Zn": 2.55, "Ti–Ti": 2.62}, "neighbours": {"Ti": "2 Ti at 2.62 Å, 6 Pd at 2.87 Å and 6 Zn at 2.87 Å", "Pd": "5 Zn (3 at 2.55 and 2 at 2.62 Å) and 6 Ti at 2.87 Å", "Zn": "5 Pd (3 at 2.55 and 2 at 2.62 Å) and 6 Ti at 2.87 Å"}, "shortest_distances_of_other_pairs_Å": {"Pd–Pd": 3.66, "Zn–Zn": 3.66}, "lowest_mixture_of_other_formulas": [{"formula": "TiPd2Zn", "space_group": "I4/mmm", "share_of_atoms": 0.667, "formation_energy_eV_per_atom": -0.634, "structure_is_from": "Alexandria"}, {"formula": "TiZn", "space_group": "P4/mmm", "share_of_atoms": 0.333, "formation_energy_eV_per_atom": -0.263, "structure_is_by_analogy": true}], "energy_above_that_mixture_meV_per_atom": -14}, "notes_on_the_results": {"notes": ["The formation energy is relative to ω-Ti (lower in r²SCAN than its usual form), fcc Pd (ferromagnetic in r²SCAN, unlike the real metal; the moments lower it by about 10 meV per atom) and hcp Zn.", "Learned potentials relaxed some other structures of this formula and put them higher, and DFT didn't calculate them, so one may still be lower. The nearest is in space group P-3m1, and is estimated to lie about 25 meV per atom higher.", "The relaxed crystal is itself among the listed phases, one built by analogy with a form of TiPtAl.", "Only some starts reach its moments, and DFT often gives such a metal moments that the real one lacks, so this one's may not be real.", "In its magnetic order, a distortion shifts atoms by up to 0.02 Å, which is averaged out in the structure that is given."]}, "run_times": {"relaxation_and_ground_state": ["The learned potential PET-MAD, first guess at the structure, which DFT may not use (6 atoms): 11 s on 4 vCPUs (AMD EPYC).", "r²SCAN single point, 13 runs: from 6 s (6 atoms, 448 k-points, light settings) to 31 s (12 atoms, 224 k-points, spin-polarised, light settings) on 4 vCPUs (AMD EPYC), summing to 2.9 min.", "r²SCAN single point, 3 runs (spin-polarised): from 26 s (12 atoms, 256 k-points, light settings) to 55 s (12 atoms, 864 k-points) on 16 vCPUs (AMD EPYC), summing to 1.9 min.", "r²SCAN relaxation, 5 runs: from 8 s (6 atoms, 567 k-points, spin-polarised, 5 steps) to 39 s (12 atoms, 288 k-points, spin-polarised, 6 steps) on 16 vCPUs (AMD EPYC), summing to 75 s.", "r²SCAN relaxation (6 atoms, 567 k-points, 6 steps): 13 s on 4 vCPUs (AMD EPYC).", "r²SCAN single point with band energies (12 atoms, 864 k-points, bands at 228 k-points, spin-polarised): 1.7 min on 16 vCPUs (AMD EPYC).", "Together these used 91 vCPU-minutes."]}}